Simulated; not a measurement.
{"formula": "Na4BeCl6", "space_group": "Cc", "property": "orbital make-up of the electronic states", "method": {"name": "r²SCAN+rVV10, with Löwdin's projections of the states", "program": "our DFT code", "known_error": "In our tests on 61 crystals, our DFT code and VASP agreed within 0.05 eV on a centre and 1 point on a share nine times in ten, but another choice of orbitals often changes a share by 10 to 60% of itself, and typically moves a centre by 0.1 eV, or by 0.3 for an early metal's d and 0.7 for a metal's p."}, "notes": ["Our DFT code projects the states on free atoms' orbitals, made orthogonal by Löwdin's method, and our own script averages over energy, so counts and shares are approximate.", "A shell's centre is the mean energy of the middle 80% of its filled states, over all its element's atoms, and its marks are the means around their 10% and 90% points. Its count includes its share of the bonds, so a formally empty shell has one too.", "Energies are from the valence-band top, and states are counted down to −17 eV. A shell may have gaps between its marks, so its centre is a mean and needn't be a level. Weight in a distant band can pull a mark far out, and the centre too.", "The shares of the highest filled and the lowest empty state are means over any states that are degenerate with them. Those within 0.3 eV can differ, since a flatter band nearby can outweigh that state.", "The remaining notes are on the crystal's structure and ground state.", "The gap of a halide in r²SCAN+rVV10 is typically 25 to 35% too narrow, by our tests."], "caution": "Some of these results are doubtful; see the notes after them.", "values": {"filled_shells": {"Cl 3p": {"electrons_per_atom": 5.6, "centre_eV": -1.01, "lower_mark_eV": -2.6, "upper_mark_eV": -0.2}}, "shares_within_0.3_eV_of_the_valence_band_top_percent": {"Cl 3p": 99, "the rest": 1}, "shares_within_0.3_eV_of_the_conduction_band_bottom_percent": {"Cl 3p": 2, "the rest": 98}, "shares_of_the_highest_filled_state_percent": {"Cl 3p": 99, "the rest": 1}, "shares_of_the_lowest_empty_state_percent": {"the rest": 100}}, "structure": {"cell": {"a": 12.739, "b": 6.978, "c": 13.106, "beta": 112.2}, "sites": [["Na", "4a", 0, 0.1265, 0], ["Na", "4a", 0.1211, 0.301, 0.3387], ["Na", "4a", 0.2869, 0.338, 0.6899], ["Na", "4a", 0.3435, 0.1315, 0.0036], ["Be", "4a", 0.0525, 0.2427, 0.7437], ["Cl", "4a", 0.0773, 0.4763, 0.6583], ["Cl", "4a", 0.1314, 0.3032, 0.9078], ["Cl", "4a", 0.1327, 0.0166, 0.707], ["Cl", "4a", 0.3097, 0.2377, 0.5065], ["Cl", "4a", 0.3852, 0.2934, 0.2024], ["Cl", "4a", 0.4464, 0.2967, 0.8881]], "relaxed_in": "r²SCAN+rVV10", "starting_structure": "a calculated one from the Alexandria database"}, "ground_state": {"method": "r²SCAN+rVV10", "program": "our DFT code", "energy_above_hull_meV_per_atom": 60, "magnetic_order": "none"}, "notes_on_the_results": {"notes": ["The rest of the states lies in shells that aren't named, such as most elements' outer s, or in no orbital, as between the atoms. At the conduction-band bottom it is so large that the named shells are a poor description. Most metals' empty p shells aren't projected on, so their neighbours' counts and shares take in part of that weight."]}, "run_times": {"this_property": ["Our DFT code, r²SCAN+rVV10 single point with density of states (22 atoms, 5×5×5 k-mesh, 10×10×10 k-mesh for the density of states): 1.8 min on 16 vCPUs (AMD EPYC)."]}}